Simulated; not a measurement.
{"formula": "Ba3InRu2O9", "space_group": "P6_3/mmc", "property": "surface energy and band edges", "of": {"face": "(1 0 -1 0)", "termination": "half a plane of Ba2In2, with O at 0.12 Å beneath it as cut"}, "method": {"name": "r²SCAN on a slab", "program": "dft", "known_error": "Magnets with a gap are untested, and on ten faces of other crystals ionisation energies were on average 0.8 eV too low in r²SCAN and 0.4 eV off in HSE06, and up to 1.7 and 1.1 too low."}, "notes": ["The slab was started in the crystal's magnetic order, and no other was tried at the face.", "The band edges are the crystal's own, and leave out the face's states in the gap.", "The moments are sizes, for each element's outermost atoms, however deep those lie. Each is within a sphere whose radius is about 0.4 of its atom's shortest bond, so a change in that bond at the face changes the value by that alone.", "The cut leaves half of one plane on each side, and a face that ends in a whole plane can have very different values.", "The cut breaks 24.0 Ba–O (2.88 to 2.93 Å) and 7.2 In–O (2.14 Å) bonds per nm², for the two new faces together.", "The slab's atoms weren't shaken in DFT, so any distortion that orders the orbitals at the face may have been missed. In our tests with a U on six faces whose ions have a choice of orbitals, shaking lowered two surface energies, by 12 and 23%.", "The slab is bare and stoichiometric. A learned potential (PET-OMat) chose its cut and starting positions, from which r²SCAN relaxed it, with its middle held. A reconstruction may have been missed.", "The remaining notes are on the crystal's structure and ground state.", "r²SCAN can choose the wrong magnetic order, or give one to a crystal that really has none."], "caution": "The crystal's structure or ground state is in some doubt; see the notes after the results.", "values": {"surface_energy_J_per_m2": 0.95, "ionisation_energy_eV": 4.06, "electron_affinity_eV": 3.42, "gap_at_face_eV": 0.23, "empty_surface_states_below_conduction_bottom_eV": 0.41, "tensile_surface_stress_averaged_over_directions_N_per_m": 1.0, "outer_atoms_move_out_from_slab_middle_A": {"Ba": -0.25, "In": 0.14}, "moment_within_spheres_of_topmost_atoms_μB": {"Ru": 1.42}, "their_moment_within_spheres_in_the_crystal_μB": {"Ru": 1.37}}, "structure": {"cell": {"a": 5.855, "c": 14.258}, "sites": [["Ba", "2b", 0, 0, 0.25], ["Ba", "4f", "1/3", "2/3", 0.0926], ["In", "2a", 0, 0, 0], ["Ru", "4f", "1/3", "2/3", 0.6603], ["O", "6h", 0.5117, 0.0234, 0.25], ["O", "12k", 0.1721, 0.3442, 0.5865]], "relaxed_in": "r²SCAN", "starting_structure": "a measured one from the Crystallography Open Database", "slab": {"atoms": 120, "thickness_A": 20.3, "surface_cell": {"a": 5.86, "b": 14.26, "gamma": 90.0}}}, "ground_state": {"method": "r²SCAN", "program": "dft", "energy_above_hull_meV_per_atom": 0, "magnetic_order": "antiferromagnetic"}, "notes_on_the_results": {"notes": ["A calculation of the band edges in HSE06 failed.", "The remaining notes are on the crystal's structure and ground state.", "Without a U, the gap in r²SCAN of a compound with moments on an open d shell can be several times too narrow.", "The ground state leaves out spin–orbit coupling, which is strong on Ru, and can change or remove the moments, and with them the order and any gap."]}, "run_times": {"this_property": ["The learned potential PET-OMat, first guess at the structure, which DFT may not use (30 atoms): 8 s on 4 vCPUs (Intel Xeon).", "The learned potential PET-OMat, screening and relaxations of candidate slabs, 4 runs: from 97 s (at most 96 atoms, 1 face) to 8.4 min (at most 200 atoms, 9 faces) on 16 vCPUs, summing to 16 min.", "r²SCAN single point, 19 runs (spin-polarised): from 18 s (30 atoms, 75 k-points) to 14 min (90 atoms, 40 k-points, cell with vacuum) on 16 vCPUs (AMD EPYC), summing to 78 min.", "r²SCAN single point, 4 runs (150 atoms, 40 k-points, spin-polarised, cell with vacuum): 22 to 30 min each on 32 vCPUs (Intel Xeon), summing to 1.8 h.", "r²SCAN single point, 4 runs (spin-polarised): from 44 s (30 atoms, 16 k-points, cell with vacuum) to 4.5 min (30 atoms, 70 k-points) on 4 vCPUs, summing to 10 min.", "r²SCAN relaxation in a fixed cell, 11 runs (spin-polarised, cell with vacuum): from 34 s (30 atoms, 16 k-points, 6 steps) to 25 min (90 atoms, 21 k-points, 13 steps) on 16 vCPUs, summing to 76 min.", "r²SCAN relaxation in a fixed cell, 2 runs (150 atoms, 21 k-points, spin-polarised, cell with vacuum): 14 min (8 steps) and 21 min (9 steps) on 32 vCPUs (AMD EPYC).", "HSE06 single point with band energies (30 atoms, 32 k-points, bands at 2 k-points, spin-polarised): 2.5 min on 16 vCPUs (AMD EPYC).", "r²SCAN single point with band energies, 2 runs (30 atoms, bands at 1 k-point, spin-polarised): 25 s (32 k-points) and 31 s (50 k-points) on 4 vCPUs (AMD EPYC).", "r²SCAN single point with band energies, 2 runs (120 atoms, bands at 18 k-points, spin-polarised, cell with vacuum): 9.0 min (15 k-points) and 9.8 min (10 k-points) on 16 vCPUs (AMD EPYC).", "HSE06 single point, 3 runs (spin-polarised, cell with vacuum): from 4.5 min (60 atoms, 6 k-points) to 28 min (90 atoms, 8 k-points) on 16 vCPUs (AMD EPYC), summing to 39 min.", "HSE06 single point (90 atoms, 8 k-points, spin-polarised, cell with vacuum): 9.9 min on 32 vCPUs (AMD EPYC).", "HSE06 single point, with its SCF unconverged (90 atoms, 6 k-points, spin-polarised, cell with vacuum): 14 min on 32 vCPUs (AMD EPYC).", "HSE06 single point, unfinished (90 atoms, 6 k-points, spin-polarised, cell with vacuum): 20 h on 32 vCPUs (AMD EPYC).", "Together these used 790 vCPU-hours.", "These runs were for 5 cuts of its faces together."]}}